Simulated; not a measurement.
{"formula": "Ca2BiSbO6", "space_group": "P2_1/m", "property": "Mössbauer parameters", "of": {"nucleus": "121Sb"}, "method": {"name": "r²SCAN", "program": "dft", "known_error": "In our tests its isomer shifts missed 16 measured ones by 0.5 mm/s on average, and its quadrupole couplings missed 83 measured ones of various elements, three of them Sb's, by 10% in the median."}, "notes": ["The parameters are for atoms at rest. Velocities are for the γ ray of 37.13 keV. The coupling is eQVzz, for the ground level's tabulated quadrupole moment Q of −543 mb (Stone, IAEA, INDC(NDS)-0833, 2021).", "The isomer shift is against InSb, from the density at the nucleus by a straight line that is fitted to the measured shifts of 16 sites. In our tests that line put InSb itself at +0.47 mm/s, and not at zero. How well it ranks similar crystals hasn't been tested.", "Spin–orbit coupling is left out, which can move the gradients at and beside Bi and Sb. In our tests it moved some heavy elements' by next to nothing, and Bi's in Bi₂Se₃ by over half.", "The remaining notes are on the crystal's structure and ground state.", "The gap in r²SCAN is typically 20 to 30% too narrow, by our tests.", "With spin–orbit coupling a gap in r²SCAN is usually too narrow, so it needn't be nearer the real one than the gap without."], "values": {"sites": {"Sb": {"isomer_shift_mm_per_s": 7.01, "quadrupole_coupling_mm_per_s": -8.58, "Vzz_1e21_V_per_m2": 19.6, "asymmetry": 0.03, "Vzz_axis": "towards a neighbouring O"}}}, "structure": {"cell": {"a": 5.718, "b": 8.108, "c": 5.92, "beta": 90.62}, "sites": [["Ca", "2e", 0.0066, 0.25, 0.4443], ["Ca", "2e", 0.4932, 0.25, 0.9465], ["Bi", "2a", 0, 0, 0], ["Sb", "2d", 0.5, 0, 0.5], ["O", "2e", 0.6126, 0.25, 0.5532], ["O", "2e", 0.8608, 0.25, 0.0752], ["O", "4f", 0.2119, 0.0591, 0.6639], ["O", "4f", 0.3418, 0.0568, 0.2128]], "relaxed_in": "r²SCAN", "starting_structure": "a calculated one from the Alexandria database"}, "ground_state": {"method": "r²SCAN", "program": "dft", "energy_above_hull_meV_per_atom": 93, "magnetic_order": "none"}, "notes_on_the_results": {"notes": ["By Löwdin's projections, Sb's valence shell holds 1.02 s and 1.80 p electrons, of which the p orbital along the axis of Vzz holds 0.60 electrons, and the two across it 0.60 each on average. These counts move charge from anions to cations, so they compare only between sites with like neighbours, and to about 0.03 electron. In our tests an imbalance of under 0.2 electron followed the gradient poorly. In a few test crystals an s electron was worth about −19 mm/s of shift, and a p electron +1."]}, "run_times": {"this_property": ["r²SCAN single point with electric field gradients (20 atoms, 150 k-points): 7 s on 16 vCPUs (AMD EPYC).", "r²SCAN single point (20 atoms, 150 k-points): 12 s on 16 vCPUs (AMD EPYC).", "Together these used 5.1 vCPU-minutes."]}}